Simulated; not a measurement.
{"formula": "EuRh2As2", "space_group": "I4/mmm", "property": "relaxed structure and formation energy", "method": {"name": "r²SCAN", "program": "dft", "known_error": "On compounds other than oxides and halides in our tests, it missed measured formation enthalpies by 0.06 eV per atom and volumes by 1.6% on average. Its competing phases and elements may have used any of our builds. Put on one zero, their energies agreed within 0.13 meV per atom in nine of ten, but about one magnetic run in fifty ended in another state."}, "notes": ["A learned potential took the relaxation's first steps, and DFT finished it. No distortion of lower symmetry was looked for, except any that an order of spins or orbitals brings, so the crystal may be unstable against one.", "The hull is built from a list of measured and predicted phases of these elements, in the same method. Most of those were relaxed by a learned potential and then loosely by DFT, which in a few left the potential's cell as it was.", "In our tests the cohesive energies of 22 transition metals missed by 0.4 eV per atom on average, and a compound carries its elements' errors in proportion.", "The states at the Fermi level are averaged over about 0.1 eV.", "r²SCAN puts Eu's filled 4f levels too high, which narrows the gap of a compound of divalent Eu or closes it, and its volume can be 5% too small.", "r²SCAN can choose the wrong magnetic order in a metal."], "structure": {"cell": {"a": 4.006, "c": 11.918}, "sites": [["Eu", "2a", 0, 0, 0], ["Rh", "4d", 0, 0.5, 0.25], ["As", "4e", 0, 0, 0.3678]], "relaxed_in": "r²SCAN", "before_relaxation": {"source": "a calculated one from the Materials Project", "space_group": "I4/mmm", "cell": {"a": 4.017, "c": 11.927}, "sites": [["Eu", "2a", 0, 0, 0], ["Rh", "4d", 0, 0.5, 0.25], ["As", "4e", 0, 0, 0.3674]]}}, "values": {"formation_energy_eV_per_atom": -0.918, "energy_above_hull_meV_per_atom": 0, "cohesive_energy_eV_per_atom": 4.68, "band_gap_eV": 0.0, "states_at_fermi_level_per_eV_per_atom": 0.52, "unenhanced_sommerfeld_coefficient_mJ_per_K2_per_mol_of_atoms": 1.24, "density_g_per_cm3": 8.82, "volume_Å3_per_atom": 19.12, "magnetic_order": "antiferromagnetic", "kind_of_order_is_decided_in_this_method": true, "net_moment_μB_per_formula_unit": 0.0, "dimensions_of_bonding": 3, "is_polar": false, "nearest_neighbours_Å": {"Rh–As": 2.45, "Eu–As": 3.24}, "neighbours": {"Eu": "8 As at 3.24 Å and 8 Rh at 3.59 Å [distorted EuAs₈ cube]", "Rh": "4 As at 2.45 Å, 4 Rh at 2.83 Å and 4 Eu at 3.59 Å [RhAs₄ tetrahedron]", "As": "4 Rh at 2.45 Å and 4 Eu at 3.24 Å"}, "lowest_mixture_of_other_formulas": [{"formula": "Eu3Rh4As4", "space_group": "Immm", "share_of_atoms": 0.55, "formation_energy_eV_per_atom": -1.021, "structure_is_by_analogy": true}, {"formula": "EuRh3As2", "space_group": "C2/m", "share_of_atoms": 0.3, "formation_energy_eV_per_atom": -0.854, "structure_is_by_analogy": true}, {"formula": "RhAs2", "space_group": "P2_1/c", "share_of_atoms": 0.15, "formation_energy_eV_per_atom": -0.568, "structure_is_from": "the Materials Project"}], "energy_above_that_mixture_meV_per_atom": -15}, "measured": ["The measured magnetic order of its Eu atoms is antiferromagnetic, with ferromagnetic planes stacked antiparallel or nearly so, by magnetic susceptibility, on a single crystal, at low temperature (Singh et al., arXiv:0902.0352, 2009).", "The measured Néel temperature of its Eu atoms is 47 K, by magnetic susceptibility, on a single crystal (Singh et al., arXiv:0902.0352, 2009).", "The measured direction of the moments of its Eu atoms is in the basal plane, by magnetic susceptibility, on a single crystal (Singh et al., arXiv:0902.0352, 2009).", "A real order can be non-collinear, or repeat over a longer distance than any of the few arrangements that are calculated."], "notes_on_the_results": {"notes": ["Through its 8 As, Eu shares faces with 4 Eu, edges with 4 Eu and 8 Rh, and corners with 16 Rh. Through its 4 As, Rh shares edges with 4 Eu and 4 Rh, and corners with 8 Eu and 4 Rh (Rh–As–Rh 110°).", "The formation energy is relative to distorted bcc Eu (antiferromagnetic in r²SCAN), fcc Rh and black As (not its usual form).", "Another structure of this formula, one built by analogy with a form of PrRh₂As₂, in space group P4/nmm, is level with the crystal, and its volume is about 4% smaller.", "The relaxed crystal is itself among the listed phases, one from the Materials Project, and the Materials Project or the COD lists a sample in its space group."]}, "run_times": {"relaxation_and_ground_state": ["r²SCAN single point, 7 runs (spin-polarised): from 9 s (5 atoms, 100 k-points) to 31 s (10 atoms, 432 k-points) on 4 vCPUs (AMD EPYC), summing to 2.4 min.", "r²SCAN single point (10 atoms, 288 k-points, spin-polarised, light settings): 15 s on 16 vCPUs (AMD EPYC).", "r²SCAN relaxation (5 atoms, 400 k-points, spin-polarised, 6 steps): 26 s on 4 vCPUs (AMD EPYC).", "r²SCAN relaxation (10 atoms, 432 k-points, spin-polarised, 4 steps): 18 s on 16 vCPUs (AMD EPYC).", "r²SCAN single point with band energies (10 atoms, 432 k-points, bands at 115 k-points, spin-polarised): 21 s on 16 vCPUs (AMD EPYC).", "Together these used 26 vCPU-minutes."]}}